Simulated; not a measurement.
{"formula": "Ag2Ga2Te3Se", "space_group": "C2", "property": "refractive index and optical absorption", "method": {"name": "r²SCAN+rVV10 by independent particles, moved to HSE06's gap, without excitons, local fields, phonons or spin–orbit coupling", "program": "dft", "known_error": "In our tests on 54 crystals with direct gaps over 1.2 eV, it missed the refractive index measured below the gap by 3% on average, while Abbe numbers were about a quarter too high, and absorption near the edge was often only half the measured."}, "notes": ["If p, d or f levels of Te form a band edge, spin–orbit coupling mixes them, which can shrink the spread between polarisations.", "The onsets share the error of HSE06's gap. In our tests on 80 compounds of Cu or Ag, HSE06 missed the measured gap by 0.35 eV on average, and was usually too narrow.", "The remaining notes are on the crystal's structure and ground state.", "r²SCAN+rVV10 puts Cu's and Ag's filled d levels too high, so such a compound's gap is typically 0.6 to 1.1 eV too narrow, and can close.", "With spin–orbit coupling a gap in r²SCAN+rVV10 is usually too narrow, so it needn't be nearer the real one than the gap without."], "caution": "Some of these results are doubtful; see the notes after them.", "values": {"refractive_index_at_long_wavelengths": 2.96, "electronic_permittivity": 8.77, "refractive_index_at_589_nm": 3.49, "refractive_index_at_589_nm_by_polarisation": {"at 56° from a": 3.44, "along b": 3.5, "at 29° from c": 3.53}, "birefringence_at_long_wavelengths": 0.015, "birefringence_at_589_nm": 0.091, "abbe_number": null, "onset_of_direct_absorption_at_1_per_μm_eV": 1.42, "onset_above_band_gap_eV": 0.17, "onset_of_direct_absorption_at_10_per_μm_eV": 2.31, "direct_absorption_at_589_nm_per_μm": 6.3, "efficiency_of_an_ideal_solar_cell_0.5_μm_thick_by_direct_absorption_percent": 28.9}, "structure": {"cell": {"a": 13.197, "b": 6.291, "c": 6.198, "beta": 117.02}, "sites": [["Ag", "4c", 0.1179, 0, 0.857], ["Ga", "4c", 0.1218, 0.4778, 0.3822], ["Te", "2a", 0, 0.7118, 0], ["Te", "4c", 0.2499, 0.7345, 0.7341], ["Se", "2b", 0, 0.2663, 0.5]], "relaxed_in": "r²SCAN+rVV10", "starting_structure": "a calculated one from the Open Quantum Materials Database"}, "ground_state": {"method": "r²SCAN+rVV10", "program": "dft", "energy_above_hull_meV_per_atom": 9, "magnetic_order": "none"}, "notes_on_the_results": {"notes": ["Every transition is moved up by 0.49 eV, which makes the least direct gap 1.26 eV, as in HSE06. That is also its band gap.", "The transition across r²SCAN+rVV10's least direct gap, at Γ, is allowed: its Kane energy 2|p|²/m is 3.12 eV, as a mean over polarisations.", "Some polarisation reaches 1 per μm at 1.29 eV, and at 1.54 eV all of them do, a spread of 0.25 eV. The first polarisation lies nearly perpendicular to the bc plane and the last along b, 90° apart.", "Up to 8 eV, the mean ε₂, smoothed, has peaks of 9.5 at 2.7 eV and 11 at 5.2 eV.", "Light of 589 nm lies above the direct gap, so the index there is the real part of a complex one, which we haven't tested and which can change fast with the wavelength. The mean index rises by 0.4839 from 656 to 486 nm, for an Abbe number of 5.2, which doesn't count, since the crystal absorbs at or near those wavelengths.", "Sunlight (AM1.5G) offers 37.1 mA/cm² above the band gap of 1.26 eV, of which a film 500 nm thick on a mirror, with no reflection at its front, absorbs 32.7. With only the radiative loss of a perfect absorber with that gap, a film's efficiency would be 28.9%.", "Spin–orbit coupling, which is left out, narrows the least direct gap by 0.18 eV, and may move the onsets by as much. The absorption at 589 nm could then be much stronger."]}, "run_times": {"this_property": ["HSE06 single point with band energies (8 atoms, 75 k-points, bands at 1 k-point): 36 s on 16 vCPUs (AMD EPYC).", "HSE06 single point (8 atoms, 75 k-points): 1.7 min on 16 vCPUs (AMD EPYC).", "r²SCAN+rVV10 single point with independent-particle optics, 2 runs (8 atoms, 147 k-points): 65 s (1 k-point for the optics, 14 empty bands) and 14 min (42 empty bands) on 4 vCPUs (AMD EPYC).", "Together these used 99 vCPU-minutes."]}}